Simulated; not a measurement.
{"formula": "YRuIn", "space_group": "P-62m", "property": "Mössbauer parameters", "of": {"nucleus": "99Ru"}, "method": {"name": "r²SCAN", "program": "dft", "known_error": "In our tests its isomer shifts missed 11 measured ones by 0.06 mm/s on average, of a range of 1.9."}, "notes": ["The parameters are for atoms at rest. Velocities are for the γ ray of 89.4 keV. The coupling is eQVzz, for the excited level's tabulated quadrupole moment Q of +231 mb (Stone, IAEA, INDC(NDS)-0833, 2021). A site's number counts its element's sites in the structure's order.", "The isomer shift is against Ru metal, from the density at the nucleus by a straight line that is fitted to the measured shifts of 11 sites. Four of those are complex ions, which we calculated in salts of our own choice. We haven't compared this nucleus's calculated couplings with measured ones.", "Spin–orbit coupling is left out, which can move the gradients at and beside In. In our tests it moved some heavy elements' by next to nothing, and Bi's in Bi₂Se₃ by over half."], "values": {"sites": {"Ru1": {"isomer_shift_mm_per_s": -0.33, "quadrupole_coupling_mm_per_s": 0.26, "Vzz_1e21_V_per_m2": 3.33, "asymmetry": 0, "Vzz_axis": "along c"}, "Ru2": {"isomer_shift_mm_per_s": -0.11, "quadrupole_coupling_mm_per_s": 0.44, "Vzz_1e21_V_per_m2": 5.62, "asymmetry": 0, "Vzz_axis": "along c"}}, "mean_isomer_shift_mm_per_s": -0.19}, "structure": {"cell": {"a": 7.403, "c": 4.001}, "sites": [["Y", "3f", 0.408, 0, 0], ["Ru", "1a", 0, 0, 0], ["Ru", "2d", "1/3", "2/3", 0.5], ["In", "3g", 0.7445, 0, 0.5]], "relaxed_in": "r²SCAN", "starting_structure": "a calculated one from the Alexandria database"}, "ground_state": {"method": "r²SCAN", "program": "dft", "energy_above_hull_meV_per_atom": 67, "magnetic_order": "none"}, "notes_on_the_results": {"notes": ["By Löwdin's projections, Ru1's d orbitals hold 7.71 electrons, and dxy + dx²−y² − (dxz + dyz)/2 − dz² is +0.10, with z along the axis of Vzz; Ru2's d orbitals hold 7.66 electrons, and dxy + dx²−y² − (dxz + dyz)/2 − dz² is −0.06, with z along the axis of Vzz. These counts move charge from anions to cations, so they compare only between sites with like neighbours, and to about 0.03 electron. A positive imbalance makes Vzz more positive, but uneven p orbitals, which aren't counted, often outweigh it."]}, "run_times": {"this_property": ["r²SCAN single point with electric field gradients (9 atoms, 2,420 k-points): 22 s on 16 vCPUs (AMD EPYC).", "r²SCAN single point with electric field gradients (9 atoms, 1,296 k-points): 38 s on 4 vCPUs (AMD EPYC).", "r²SCAN single point (9 atoms, 588 k-points): 30 s on 4 vCPUs (AMD EPYC).", "Together these used 10 vCPU-minutes."]}}